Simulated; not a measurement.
{"formula": "Ca2In3Sn4", "space_group": "C2/m", "property": "Bader charges", "method": {"name": "r²SCAN, with Bader's analysis of the density", "program": "our DFT code", "known_error": "In our tests on over 100 crystals, our DFT code's and VASP's mean charges of an element differed by 0.01 e in the median, and by about 0.3 e at most, in perchlorates, where our DFT code's match a calculation with all the electrons."}, "notes": ["Sites are numbered by element in the order of the structure's list, and are given only where an element's atoms differ by 0.05 e or more.", "A Bader charge is not an oxidation state: in a salt it's usually smaller, and in an alloy it also counts how the atoms share the space.", "Our own script averages the atoms' charges, and gives any maximum of the density on a bond between two like atoms of a non-metal or metalloid to those atoms.", "Electrons between the atoms, as in an electride, count as an atom's unless the density has a maximum there.", "The values leave out spin–orbit coupling.", "The remaining notes are on the crystal's structure and ground state.", "r²SCAN puts grey tin, the reference for Sn, about 0.1 eV per atom too far below white tin, the metal (against the real difference in Mehl et al., arXiv:2010.07168). So a metal's formation energy can be about 0.1 eV too high for each Sn atom, as our fit to measured intermetallics also finds, with a wide scatter. That changes its energy above the hull only where elemental Sn is a competing phase."], "values": {"mean_charges_e": {"Ca": 1.33, "In": -0.14, "Sn": -0.56}, "charges_of_unlike_sites_e": {"In1": -0.21, "In2": -0.11}, "mean_basin_volumes_Å3": {"Ca": 14.9, "In": 28.7, "Sn": 31.8}}, "structure": {"cell": {"a": 11.138, "b": 4.348, "c": 10.446, "beta": 106.03}, "sites": [["Ca", "4i", 0.3471, 0, 0.7756], ["In", "2a", 0, 0, 0], ["In", "4i", 0.3465, 0, 0.4536], ["Sn", "4i", 0.0326, 0, 0.6867], ["Sn", "4i", 0.3249, 0, 0.109]], "relaxed_in": "r²SCAN", "starting_structure": "a calculated one from the Alexandria database"}, "ground_state": {"method": "r²SCAN", "program": "our DFT code", "energy_above_hull_meV_per_atom": 85, "magnetic_order": "none"}, "run_times": {"this_property": ["Our DFT code, r²SCAN single point with Bader charges (9 atoms, 384 k-points): 14 s on 16 vCPUs (AMD EPYC)."]}}